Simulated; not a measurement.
{"material": "amorphous Pb₂₈Bi₂₄Ti₁₃Te₃₅ oxide", "family": "optical oxide films and glasses", "design": {"base": "Te", "second": "Ti", "second_percent": 13, "third": "Pb", "third_percent": 28, "fourth": "Bi", "fourth_percent": 24}, "nominal_atomic_percent": {"Bi": 9.23, "O": 61.54, "Pb": 10.77, "Te": 13.46, "Ti": 5.0}, "method": "One cell of this glass, which learned potentials quenched from the melt and DFT then relaxed. One cell's values scatter about the glass's. Springs kept the hot anions from pairing. So fast a quench leaves more disorder than a real glass has, and the composition may really crystallise or unmix. VASP then calculated the cells in r²SCAN+rVV10 at one k-point, without spin. A cell counts as relaxed if no force is over 0.15 eV/Å. A learned potential proposes how the ions follow a strain or a field, and directions in which it slides are pinned. That can leave one cell's modulus a fifth too high. The moduli are Voigt's averages, an upper bound. Neighbours are counted within 1.32 times the cation's usual distance to its three nearest anions, and their means are over the cations. The mean bond length averages each kind of bond's median. The formation energy is from the elements' crystals and molecules, whose runs had their own cutoff and k-meshes, with no correction. The electrons' responses are plain r²SCAN's. ε∞ and the Born charges are from our DFT code, by perturbation theory on a 3×3×3 mesh, and the ions' part of κ from its r²SCAN+rVV10 forces at one k-point. For the charges and the ions' part, our DFT code first relaxed each cell's atoms and volume again, in r²SCAN+rVV10. ε∞, the other values and any relaxed structure shown are of the cells as VASP had relaxed them. The spectrum is VASP's, of independent electrons on a 2×2×2 mesh, with the empty bands raised by HSE06's shift. Tauc's line is fitted where α is 30,000 to 200,000 per cm, and no gap is given where it ends well below the cells' lowest transitions. The index is at 633 nm, from our DFT code's ε∞, with that spectrum's dispersion.", "check_against_measurements": {"summary": "Against measurements on dense films and bulk glasses of oxides and oxynitrides, this method's mean error, and its root-mean-square error in a change, were: density 1% low and 5% (45 cases); Young's modulus 18% low and 21% (29 cases); index 1% high and 3% (34 cases); dielectric constant κ 3% low and 37% (76 cases); Tauc gap 13% low and 23% (31 cases, and 1 with no value). Over amorphous materials of all sorts, they were 1% high and 2% for 50 bond lengths, and 1% high and 13% for 53 coordination numbers. No formation energy or thermal conductivity was compared. Those cases had ε∞, the Born charges and the forces from VASP, so the index and κ with our DFT code's haven't been compared with measurements.", "properties": {"density": {"bar": "met", "least_change_taken_as_resolved": "12%"}, "Young's modulus": {"bar": "missed, with an error in a change of 21% (23% among films), against a bar of 11% and 64% for predicting no change", "least_change_taken_as_resolved": "26%"}, "refractive index": {"bar": "missed, with an error in a change of 4.1% among films, against a bar of 3.5% and 19% for predicting no change", "least_change_taken_as_resolved": "7%"}, "dielectric constant κ": {"bar": "missed, with an error in a change of 37% (45% among films), against a bar of 15% and 90% for predicting no change", "least_change_taken_as_resolved": "57%"}, "Tauc gap": {"bar": "missed, with an error in a change of 23%, against a bar of 9% and 39% for predicting no change", "least_change_taken_as_resolved": "26%"}, "mean bond length": {"bar": "missed, with an error in a change of 2.7% among films, against a bar of 2% and 22% for predicting no change", "least_change_taken_as_resolved": "4%"}, "mean coordination number": {"bar": "missed, with an error in a change of 13% (15% among films), against a bar of 10% and 69% for predicting no change", "least_change_taken_as_resolved": "17%"}}}, "atoms_in_the_cell": {"Bi": 10, "O": 64, "Pb": 11, "Te": 14, "Ti": 5}, "density_g_per_cm3": 7.036, "youngs_modulus_gpa": null, "mean_coordination": 4.8, "mean_bond_length_angstrom": 2.211, "formation_energy_ev_per_atom": -1.53, "static_dielectric_constant": 25.025, "refractive_index": 2.305, "tauc_gap_ev": 3.421, "bulk_modulus_gpa": null, "shear_modulus_gpa": null, "electronic_dielectric_constant": 4.959, "hse06_gap_between_levels_at_gamma_ev": 3.537, "failures": [], "structure_from_the_learned_potential": {"cubic_cell_side_angstrom": 12.161, "positions_angstrom": {"Bi": [[4.471, 6.358, 2.132], [6.134, 8.868, 11.384], [9.903, 12.149, 9.172], [1.549, 7.384, 3.969], [1.112, 1.325, 11.753], [10.605, 0.925, 5.293], [10.002, 3.477, 10.695], [8.912, 8.989, 7.925], [3.702, 7.83, 8.762], [5.507, 10.387, 2.405]], "O": [[10.422, 7.531, 11.266], [1.264, 6.705, 11.41], [6.508, 7.093, 3.841], [10.705, 9.901, 9.517], [8.92, 5.58, 9.49], [5.687, 3.368, 1.436], [6.694, 5.851, 1.479], [1.125, 10.546, 7.513], [11.634, 7.664, 3.295], [7.325, 9.425, 2.677], [9.642, 0.795, 2.865], [3.324, 0.769, 3.118], [1.13, 4.788, 3.997], [11.934, 1.068, 6.97], [4.58, 3.434, 10.678], [11.585, 9.549, 5.462], [9.055, 7.142, 2.676], [0.392, 3.775, 6.56], [11.257, 2.057, 11.78], [1.968, 8.327, 6.178], [5.331, 8.145, 1.241], [1.302, 4.934, 9.184], [2.002, 3.241, 11.274], [0.775, 1.883, 1.963], [3.239, 3.28, 8.192], [7.23, 3.62, 11.383], [8.583, 11.637, 10.674], [9.335, 2.407, 6.285], [0.381, 11.941, 4.3], [5.078, 5.681, 5.54], [5.663, 1.902, 8.025], [6.196, 10.843, 0.42], [12.045, 9.694, 12.01], [0.715, 0.428, 9.704], [2.766, 0.53, 7.761], [11.529, 4.906, 11.129], [3.891, 8.577, 10.672], [7.976, 8.064, 0.316], [1.514, 9.542, 3.443], [3.026, 3.407, 2.467], [7.985, 1.326, 0.719], [7.313, 3.828, 7.014], [3.832, 2.847, 5.651], [4.735, 0.422, 5.882], [8.361, 8.51, 9.902], [8.96, 5.383, 0.096], [5.618, 9.965, 5.021], [8.279, 1.739, 8.831], [11.498, 6.184, 5.785], [1.555, 8.009, 8.875], [3.261, 0.475, 10.63], [8.874, 11.075, 7.678], [3.636, 4.953, 0.42], [2.328, 7.018, 1.83], [4.28, 10.177, 7.469], [8.543, 6.098, 5.696], [10.38, 5.207, 3.784], [6.637, 6.596, 10.727], [3.959, 7.894, 3.978], [11.359, 2.66, 4.328], [10.982, 3.001, 8.802], [3.864, 5.731, 9.364], [6.846, 12.14, 2.94], [6.808, 9.047, 7.415]], "Pb": [[10.704, 2.643, 2.063], [6.269, 4.661, 9.517], [9.561, 4.768, 7.325], [1.416, 4.942, 1.007], [2.062, 8.725, 0.097], [6.753, 0.654, 11.026], [2.677, 10.961, 5.726], [5.241, 1.675, 4.001], [7.087, 4.77, 4.751], [2.986, 4.771, 6.301], [10.705, 6.41, 1.272]], "Te": [[2.361, 11.638, 9.337], [7.562, 1.927, 7.093], [10.299, 9.469, 11.339], [5.957, 10.68, 6.755], [5.335, 7.628, 5.246], [11.924, 10.235, 3.722], [4.098, 3.076, 0.375], [7.534, 4.203, 0.982], [0.521, 8.794, 7.292], [10.096, 6.998, 4.568], [0.147, 6.231, 9.963], [0.456, 2.491, 7.986], [1.994, 2.109, 3.417], [8.375, 11.999, 1.781]], "Ti": [[11.846, 4.46, 4.893], [8.441, 6.776, 10.779], [7.46, 7.735, 2.038], [4.136, 1.718, 7.139], [3.005, 4.168, 9.735]]}}, "structure_relaxed_by_dft": {"cubic_cell_side_angstrom": 12.053, "positions_angstrom": {"Bi": [[4.462, 6.286, 2.104], [6.148, 8.855, 11.207], [9.744, 0.099, 9.121], [1.607, 7.325, 3.927], [1.091, 1.175, 11.705], [10.467, 0.861, 5.253], [9.839, 3.496, 10.662], [8.911, 9.018, 7.793], [3.716, 7.762, 8.611], [5.37, 10.286, 2.382]], "O": [[10.431, 7.506, 11.156], [1.303, 6.637, 11.315], [6.443, 7.083, 3.775], [10.628, 9.869, 9.352], [8.955, 5.446, 9.499], [5.647, 3.377, 1.48], [6.65, 5.837, 1.436], [1.093, 10.455, 7.434], [11.56, 7.693, 3.323], [7.255, 9.4, 2.644], [9.53, 0.697, 2.834], [3.261, 0.652, 3.138], [1.204, 4.725, 4.063], [11.711, 1.063, 6.995], [4.573, 3.364, 10.6], [11.468, 9.5, 5.425], [8.985, 7.115, 2.687], [0.371, 3.729, 6.552], [11.157, 1.951, 11.703], [1.967, 8.243, 6.138], [5.32, 8.11, 1.191], [1.292, 4.842, 9.168], [2.048, 3.131, 11.298], [0.73, 1.778, 1.976], [3.196, 3.204, 8.164], [7.189, 3.601, 11.326], [8.249, 11.443, 10.401], [9.173, 2.422, 6.151], [0.393, 11.823, 4.276], [4.946, 5.662, 5.356], [5.594, 1.833, 8.008], [6.068, 10.797, 0.4], [12.052, 9.691, 11.768], [0.68, 0.389, 9.619], [2.678, 0.51, 7.664], [11.461, 4.857, 11.102], [3.941, 8.534, 10.521], [7.979, 8.029, 0.297], [1.524, 9.495, 3.407], [2.984, 3.258, 2.444], [7.935, 1.311, 0.673], [7.101, 3.781, 6.863], [3.764, 2.807, 5.616], [4.704, 0.392, 5.851], [8.398, 8.409, 9.776], [8.924, 5.327, 0.152], [5.604, 9.9, 5.033], [8.21, 1.872, 8.722], [11.332, 6.077, 5.806], [1.569, 7.962, 8.804], [3.236, 0.449, 10.475], [8.906, 11.135, 7.459], [3.62, 4.861, 0.439], [2.32, 6.954, 1.807], [4.243, 10.098, 7.481], [8.444, 6.02, 5.567], [10.359, 5.203, 3.705], [6.628, 6.569, 10.601], [3.948, 7.941, 3.933], [11.248, 2.62, 4.286], [10.859, 3.034, 8.758], [3.871, 5.65, 9.282], [6.727, 0.007, 2.865], [6.779, 9.042, 7.438]], "Pb": [[10.554, 2.56, 1.996], [6.226, 4.606, 9.424], [9.479, 4.666, 7.252], [1.393, 4.833, 1.015], [2.123, 8.658, 0.073], [6.537, 0.684, 10.916], [2.627, 10.871, 5.586], [5.184, 1.667, 3.943], [6.962, 4.685, 4.653], [2.892, 4.745, 6.243], [10.67, 6.391, 1.318]], "Te": [[2.306, 11.481, 9.224], [7.434, 1.908, 7.003], [10.288, 9.426, 11.182], [5.894, 10.654, 6.759], [5.306, 7.6, 5.192], [11.804, 10.115, 3.673], [4.068, 2.982, 0.391], [7.468, 4.164, 1.034], [0.515, 8.703, 7.244], [9.984, 6.931, 4.569], [0.15, 6.16, 9.911], [0.423, 2.456, 7.983], [1.935, 1.992, 3.423], [8.248, 11.852, 1.72]], "Ti": [[11.749, 4.377, 4.862], [8.426, 6.729, 10.707], [7.407, 7.714, 2.006], [4.057, 1.697, 7.1], [3.005, 4.104, 9.694]]}}, "notes_on_the_results": {"why_null": "Values of youngs_modulus_gpa, bulk_modulus_gpa and shear_modulus_gpa that aren't known to be sound are left out."}, "run_times": ["r²SCAN response to a field in our DFT code, 8 runs (96 to 104 atoms): 37 to 46 s each on one H100.", "r²SCAN+rVV10 relaxation in our DFT code, 4 runs (96 to 104 atoms): 80 to 553 s each on 8 vCPUs (AMD EPYC, Intel Xeon).", "r²SCAN+rVV10 force constants in our DFT code, along moves proposed by the learned potential PET-MAD-S 1.6, 4 runs (96 to 104 atoms): 171 to 656 s each on 8 vCPUs (AMD EPYC, Intel Xeon)."]}